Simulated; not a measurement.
{"formula": "Sb2AsSe2", "space_group": "C2/m", "property": "Mössbauer parameters", "of": {"nucleus": "121Sb"}, "method": {"name": "r²SCAN+rVV10", "program": "dft", "known_error": "In our tests its isomer shifts missed 16 measured ones by 0.5 mm/s on average, and its quadrupole couplings missed 83 measured ones of various elements, three of them Sb's, by 10% in the median."}, "notes": ["The parameters are for atoms at rest. The coupling is eQVzz, for a tabulated quadrupole moment Q of −543 mb (Stone, IAEA, INDC(NDS)-0833, 2021). A site's number counts its element's sites in the structure's order.", "The isomer shift is against InSb, from the density at the nucleus by a straight line that is fitted to measured shifts. In our tests that line put InSb itself at +0.47 mm/s, and not at zero. How well it ranks similar crystals hasn't been tested.", "Spin–orbit coupling is left out, which can move the gradients at and beside Sb. In our tests it moved some heavy elements' by next to nothing, and Bi's in Bi₂Se₃ by over half.", "Where the asymmetry is near 1, the signs and Vzz's axis say little.", "The remaining notes are on the crystal's structure and ground state.", "The ground state's two gaps alone don't show whether spin–orbit coupling has inverted the bands."], "caution": "The crystal's structure or ground state is in some doubt; see the notes after the results.", "structure": {"cell": {"a": 11.145, "b": 4.035, "c": 12.979, "beta": 114.29}, "sites": [["Sb", "4i", 0.0875, 0, 0.3982], ["Sb", "4i", 0.288, 0, 0.837], ["As", "4i", 0.1145, 0, 0.0116], ["Se", "4i", 0.328, 0, 0.4208], ["Se", "4i", 0.4804, 0, 0.77]], "relaxed_in": "r²SCAN+rVV10", "starting_structure": "a calculated one, made by putting other elements into a structure from the Materials Project or the Crystallography Open Database and relaxing it with the learned potential PET-OMat"}, "values": {"sites": {"Sb1": {"isomer_shift_mm_per_s": -6.03, "quadrupole_coupling_mm_per_s": 7.67, "Vzz_1e21_V_per_m2": -17.5, "asymmetry": 0.06, "Vzz_axis": "along a (towards a neighbouring Se)"}, "Sb2": {"isomer_shift_mm_per_s": -3.75, "quadrupole_coupling_mm_per_s": -10.83, "Vzz_1e21_V_per_m2": 24.7, "asymmetry": 0.88, "Vzz_axis": "at 19° to its shortest bond (to Se)"}}, "mean_isomer_shift_mm_per_s": -4.89}, "ground_state": {"method": "r²SCAN+rVV10", "program": "dft", "energy_above_hull_meV_per_atom": 0, "magnetic_order": "none"}, "notes_on_the_results": {"notes": ["By Löwdin's projections, Sb1's valence shell holds 1.88 s and 2.51 p electrons, of which the p orbital along the axis of Vzz holds 0.90 electrons, and the two across it 0.81 each on average; Sb2's valence shell holds 1.82 s and 2.79 p electrons, of which the p orbital along the axis of Vzz holds 0.77 electrons, and the two across it 1.01 each on average. These counts move charge from anions to cations, so they compare only between sites with like neighbours, and to about 0.03 electron. They can explain a change of tens of percent in a gradient, but no smaller one. In a few test crystals an s electron was worth about −19 mm/s of shift, and a p electron +1.", "The remaining notes are on the crystal's structure and ground state.", "In r²SCAN+rVV10, a gap as narrow as this crystal's is often half the real one, or less."]}, "run_times": {"this_property": ["r²SCAN+rVV10 single point with electric field gradients (10 atoms, 180 k-points): 10 s on 16 vCPUs (AMD EPYC).", "r²SCAN+rVV10 single point (10 atoms, 180 k-points): 19 s on 16 vCPUs (AMD EPYC).", "Together these used 7.7 vCPU-minutes."]}}